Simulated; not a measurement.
{"formula": "TlYGeS4", "space_group": "P2_1/m", "property": "effective masses", "method": {"name": "r²SCAN+rVV10 without spin–orbit coupling or phonons, as the bare bands' conductivity masses, averaged over each edge's carriers at 300 K", "program": "The DFT code and BoltzTraP2 26.3.1", "known_error": "In our tests against HSE06 with spin–orbit coupling, r²SCAN's mean masses were 8% off for the electrons of 12 semiconductors and 13% off for the holes of nine, which were mostly too light."}, "notes": ["A carrier's mass is the harmonic mean over directions.", "The distance to the next band is the least at one k-point, among the states within 0.1 eV of the edge.", "Spin–orbit coupling on its heavy atoms can change the masses markedly.", "Coordinates of k are in the reciprocal axes of the conventional cell.", "The remaining notes are on the crystal's structure and ground state.", "The gap in r²SCAN+rVV10 is typically 20 to 30% too narrow, by our tests."], "structure": {"cell": {"a": 6.428, "b": 6.575, "c": 8.563, "beta": 108.09}, "sites": [["Tl", "2e", 0.2451, 0.25, 0.4361], ["Y", "2e", 0.2696, 0.25, 0.945], ["Ge", "2e", 0.7217, 0.25, 0.8211], ["S", "2e", 0.921, 0.25, 0.6562], ["S", "2e", 0.9329, 0.25, 0.0797], ["S", "4f", 0.4909, 0.5081, 0.7865]], "relaxed_in": "r²SCAN+rVV10", "starting_structure": "a calculated one from the Alexandria database"}, "values": {"electron_mass_mₑ": 0.72, "electron_masses_by_direction_mₑ": {"at 16° from [10−1]": 0.4, "along b": 0.77, "along [101]": 3.1}, "electron_density_of_states_mass_mₑ": 1.6, "effective_density_of_conduction_states_at_300_K_per_cm3": 5.2e+19, "conduction_bottom_at": "near k = (0.08, 0, −0.36)", "distance_to_the_next_conduction_band_eV": 0.35, "hole_mass_mₑ": 1.2, "hole_masses_by_direction_mₑ": {"along b": 0.51, "normal to the ab plane": 3.1, "along a": 3.6}, "hole_density_of_states_mass_mₑ": 1.7, "effective_density_of_valence_states_at_300_K_per_cm3": 5.8e+19, "valence_top_at": "Γ", "distance_to_the_next_valence_band_eV": 0.02}, "ground_state": {"method": "r²SCAN+rVV10", "program": "dft", "energy_above_hull_meV_per_atom": 1, "magnetic_order": "none"}, "run_times": {"this_property": ["r²SCAN+rVV10 single point with band energies, 6 runs (14 atoms, 30 k-points): from 9 s (bands at 53 k-points) to 34 s (bands at 320 k-points) on 16 vCPUs, summing to 1.7 min.", "r²SCAN+rVV10 single point with band energies (14 atoms, 30 k-points, bands at 1 k-point): 10 s on 4 vCPUs (Intel Xeon).", "BoltzTraP2, band interpolation and Boltzmann transport (14 atoms, 6 bands, 767 irreducible k-points): 23 s on 4 vCPUs (AMD EPYC).", "Together these used 29 vCPU-minutes."]}}